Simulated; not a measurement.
{"material": "TiSi on BAs(001)", "family": "semiconductors under one contact", "design": {"semiconductor": "BAs", "face": "(001)", "contact": "TiSi"}, "name": "TiSi on BAs(001)", "semiconductor": "BAs", "semiconductor_face": "(001)", "contact": "TiSi", "contact_structure": "FeB type", "contact_space_group": "Pnma", "spin": "none, so any magnetic order is left out", "terminating_element": null, "segregated_element": null, "method": "Periodic cells of alternating semiconductor and contact, each with two interfaces and its own orientation of the contact, which takes the strain. The learned potential PET-MAD chose each cell's endings and arrangement. Our DFT code then relaxed all but the semiconductor's middle in r²SCAN (PAW, 480 eV). A barrier joins r²SCAN's Fermi level to the bulk's HSE06 band edges through the electrostatic potential in that middle, with spin–orbit coupling in the valence edge. It and the interface energy are means of the cell's two interfaces. The interface energy is against the bulk semiconductor and the strained contact, whose strain energy is the learned potential's, at the chemical potentials given, which are in the middle of any range that is left free, and against the pure element for any added atoms. That with no reservoir has each cell at the potentials that favour it least, of those that the two crystals allow. A relaxation has settled once its forces are under 0.12 eV/Å and the next step promises under 0.03 eV, or once they are under 0.35 eV/Å and two steps have gained under 0.03 eV.", "check_against_measurements": {"summary": "The calculated electron barriers were compared with 84 published values, for cleanly laid metals and a few silicides on 16 semiconductors, and their difference between two semiconductors under one contact was 0.42 eV off (root mean square), or 0.38 eV without two partly finished cases. Diamond, SiC, GaN and ZnO were then set aside, as their barriers had been 0.6 to 1.2 eV off in separate checks of changing the contact, and on the other eleven it was 0.30 eV off, against 0.58 eV for predicting none, with barriers that were 0.16 eV too low on average, and nearly 0.4 eV on ZnS, ZnTe and CdTe. The difference between two contacts on one III–V crystal was worse than predicting none, and so was that between two nitrides or other such compounds on Si or Ge. On Ge, counting a later comparison, six of the seven contacts that were calculated under 0.35 eV measure 0.49 to 0.60. The ordered alloys, InAs, GaSb, AlSb, AlP, BP, BAs, BeTe, CdSe, the polar faces of CdS, compound contacts on any of these but Si and Ge, hole barriers, interface energies and the effect of changing the face are unchecked.", "properties": {"electron barrier": {"bar": "missed, with an error in a change of 0.42 eV, against a bar of 0.40 and 1.50 for predicting no change, once two partly finished cases are counted", "least_change_taken_as_resolved": "0.45 eV"}}, "failed": {"a barrier's change between two contacts on one III–V crystal": "an error in a change of 0.22 eV, against a bar of 0.40 and 0.17 for predicting no change", "a barrier's change between two nitrides or other such compounds on Si or Ge": "an error in a change of 0.36 eV, against a bar of 0.40 and 0.26 for predicting no change"}}, "notes": ["arsenic's chemical potential is against its layers as r²SCAN relaxed them, which lie much further apart than in grey arsenic", "every interface is clean and at 0 K; the search lets the outer 3 to 4 Å of each crystal mix, which for a reactive metal can take up most or all of the contact, as that may be only 11 Å thick", "the search is short and can miss the lowest arrangement, and the barriers have no image lowering or band bending", "the k-mesh is shifted to leave out the zone's centre, so states at a band's very edge aren't sampled; a negative barrier means that the Fermi level lies in the band, and its size is rough", "VASP supplied the band edges' small steps from the k-mesh to the true extrema, and the spin–orbit shift"], "caution": "Some of these results are doubtful; see the notes after them.", "electron_barrier_eV": 0.94, "hole_barrier_eV": 0.82, "hse06_band_gap_eV": 1.76, "interface_energy_J_per_m2": 1.32, "interface_energy_with_no_reservoir_J_per_m2": 1.87, "values_are": "means over the cells", "cells_without_a_result": 0, "barrier_standard_error_eV": 0.08, "barrier_standard_error_is": "from the 0.14 eV by which such a contact's cells usually scatter", "chemical_potentials_against_the_elements_eV": {"B": -0.1, "As": -0.1, "Ti": -0.8, "Si": -0.8}, "cells": [{"contact_face": "(100)", "contact_strains_percent": [1.7, -6.8], "area_angstrom2": 68.7, "formula": "As54B48Si24Ti32", "electron_barrier_eV": 0.95, "hole_barrier_eV": 0.81, "interface_energy_J_per_m2": 1.1, "k_mesh": [4, 4, 1], "largest_force_eV_per_angstrom": 0.087, "relaxation_settled": true, "thickest_mixed_layer_angstrom": 0.0, "contact_atoms": 56, "contact_atoms_over_3.6_angstrom_from_the_semiconductors": 32, "structure_from_the_learned_potential": {"lattice_angstrom": [[6.769, 0.0, 0.0], [0.0, 10.154, 0.0], [1.699, -1.22, 32.897]], "species": ["Si", "Si", "Si", "Si", "Si", "Si", "Si", "Si", "Ti", "Ti", "Ti", "Ti", "Ti", "Ti", "Ti", "Ti", "As", "As", "As", "As", "As", "As", "B", "B", "B", "B", "B", "B", "As", "As", "As", "As", "As", "As", "B", "B", "B", "B", "B", "B", "As", "As", "As", "As", "As", "As", "B", "B", "B", "B", "B", "B", "As", "As", "As", "As", "As", "As", "B", "B", "B", "B", "B", "B", "As", "As", "As", "As", "As", "As", "B", "B", "B", "B", "B", "B", "As", "As", "As", "As", "As", "As", "B", "B", "B", "B", "B", "B", "As", "As", "As", "As", "As", "As", "B", "B", "B", "B", "B", "B", "As", "As", "As", "As", "As", "As", "B", "B", "B", "B", "B", "B", "As", "As", "As", "As", "As", "As", "Ti", "Ti", "Ti", "Ti", "Ti", "Ti", "Ti", "Ti", "Si", "Si", "Si", "Si", "Si", "Si", "Si", "Si", "Ti", "Ti", "Ti", "Ti", "Ti", "Ti", "Ti", "Ti", "Si", "Si", "Si", "Si", "Si", "Si", "Si", "Si", "Ti", "Ti", "Ti", "Ti", "Ti", "Ti", "Ti", "Ti"], "cartesian_positions_angstrom": [[1.688, 3.864, -12.87], [5.072, 3.864, -12.87], [5.074, 9.027, -12.636], [1.69, 9.028, -12.636], [3.382, 7.497, -12.196], [6.767, 7.498, -12.196], [6.765, 2.412, -12.117], [3.379, 2.412, -12.117], [3.38, 5.086, -11.569], [6.764, 5.086, -11.569], [6.769, 10.161, -11.114], [3.386, 10.161, -11.114], [5.075, 7.22, -10.312], [1.69, 7.217, -10.311], [5.073, 3.008, -10.241], [1.688, 3.013, -10.239], [6.77, 5.078, -9.061], [3.386, 5.077, -9.061], [6.768, 1.502, -8.967], [3.383, 1.502, -8.967], [0.0, 8.656, -8.97], [3.384, 8.656, -8.97], [1.693, 5.072, -7.802], [5.077, 5.072, -7.801], [5.077, 8.446, -7.766], [1.692, 8.446, -7.766], [5.076, 1.712, -7.759], [1.692, 1.713, -7.759], [1.692, 6.76, -6.581], [5.077, 6.761, -6.581], [1.693, 3.394, -6.576], [5.078, 3.394, -6.576], [5.077, 0.002, -6.56], [1.692, 0.002, -6.559], [3.385, 0.001, -5.38], [3.385, 3.39, -5.383], [3.384, 6.764, -5.387], [0.0, 0.001, -5.38], [0.0, 3.39, -5.383], [-0.0, 6.764, -5.388], [3.385, 1.694, -4.187], [3.385, 5.078, -4.185], [3.385, 8.46, -4.188], [0.0, 1.694, -4.187], [0.001, 5.078, -4.184], [0.0, 8.46, -4.189], [5.077, 8.461, -2.992], [5.077, 1.692, -2.992], [5.077, 5.077, -2.992], [1.692, 8.461, -2.992], [1.692, 1.692, -2.992], [1.692, 5.077, -2.992], [5.077, 0.0, -1.795], [5.077, 3.384, -1.795], [5.077, 6.769, -1.795], [1.692, 0.0, -1.795], [1.692, 3.384, -1.795], [1.692, 6.769, -1.795], [0.0, 6.769, -0.598], [0.0, 0.0, -0.598], [0.0, 3.384, -0.598], [3.384, 6.769, -0.598], [3.384, 0.0, -0.598], [3.384, 3.384, -0.598], [0.0, 8.461, 0.598], [0.0, 1.692, 0.598], [0.0, 5.077, 0.598], [3.384, 8.461, 0.598], [3.384, 1.692, 0.598], [3.384, 5.077, 0.598], [1.692, 5.077, 1.795], [1.692, 8.461, 1.795], [1.692, 1.692, 1.795], [5.077, 5.077, 1.795], [5.077, 8.461, 1.795], [5.077, 1.692, 1.795], [1.692, 6.769, 2.992], [1.692, 0.0, 2.992], [1.692, 3.384, 2.992], [5.077, 6.769, 2.992], [5.077, 0.0, 2.992], [5.077, 3.384, 2.992], [3.384, 3.387, 4.185], [3.384, 6.765, 4.184], [3.384, -0.002, 4.189], [-0.001, 3.387, 4.185], [-0.001, 6.764, 4.184], [-0.001, -0.001, 4.189], [3.385, 5.079, 5.39], [3.384, 8.446, 5.38], [3.384, 1.702, 5.376], [-0.0, 5.079, 5.391], [0.0, 8.446, 5.379], [-0.0, 1.702, 5.376], [5.076, 1.7, 6.568], [1.692, 1.701, 6.568], [1.692, 8.448, 6.574], [5.077, 8.45, 6.573], [1.692, 5.076, 6.593], [5.076, 5.076, 6.594], [1.693, -0.002, 7.73], [5.077, 10.151, 7.732], [5.075, 3.382, 7.775], [1.69, 3.384, 7.776], [1.69, 6.767, 7.789], [5.075, 6.769, 7.789], [3.384, 0.002, 8.886], [6.77, 0.002, 8.886], [3.381, 3.364, 8.996], [6.765, 3.364, 8.996], [6.766, 6.783, 9.024], [3.382, 6.783, 9.024], [6.768, 1.616, 10.164], [3.384, 1.616, 10.164], [3.381, 8.542, 10.181], [6.765, 8.542, 10.181], [6.767, 5.058, 10.26], [3.382, 5.058, 10.26], [1.69, 6.99, 11.363], [5.075, 6.99, 11.363], [5.077, 3.039, 11.485], [1.693, 3.039, 11.485], [6.767, 0.018, 12.361], [3.383, 0.018, 12.361], [6.768, 5.084, 12.782], [3.383, 5.084, 12.782], [6.768, 7.739, 13.272], [3.384, 7.739, 13.272], [6.768, 2.674, 13.365], [3.383, 2.674, 13.365], [5.076, 1.156, 13.837], [1.691, 1.156, 13.837], [1.692, 6.312, 14.063], [5.076, 6.312, 14.063], [1.693, 3.842, 14.874], [1.692, 8.953, 14.813], [5.077, 3.842, 14.874], [5.076, 8.953, 14.813], [3.385, 6.402, 15.89], [3.385, 1.28, 15.783], [6.77, 6.402, 15.89], [6.769, 1.28, 15.783], [3.386, 3.712, 16.738], [3.385, 8.799, 16.733], [6.77, 3.712, 16.738], [6.77, 8.799, 16.733], [1.694, 5.233, 17.344], [1.693, 0.145, 17.343], [5.078, 5.233, 17.344], [5.078, 0.145, 17.343], [1.694, 2.542, 18.198], [1.695, 7.662, 18.3], [5.078, 2.542, 18.198], [5.079, 7.662, 18.3], [3.388, 5.102, 19.204], [3.386, -0.002, 19.256], [6.772, 5.102, 19.204], [6.771, -0.002, 19.258]]}, "structure_relaxed_in_r2scan": {"lattice_angstrom": [[6.769, 0.0, 0.0], [0.0, 10.154, 0.0], [1.693, -1.286, 33.052]], "species": ["Si", "Si", "Si", "Si", "Si", "Si", "Si", "Si", "Ti", "Ti", "Ti", "Ti", "Ti", "Ti", "Ti", "Ti", "As", "As", "As", "As", "As", "As", "B", "B", "B", "B", "B", "B", "As", "As", "As", "As", "As", "As", "B", "B", "B", "B", "B", "B", "As", "As", "As", "As", "As", "As", "B", "B", "B", "B", "B", "B", "As", "As", "As", "As", "As", "As", "B", "B", "B", "B", "B", "B", "As", "As", "As", "As", "As", "As", "B", "B", "B", "B", "B", "B", "As", "As", "As", "As", "As", "As", "B", "B", "B", "B", "B", "B", "As", "As", "As", "As", "As", "As", "B", "B", "B", "B", "B", "B", "As", "As", "As", "As", "As", "As", "B", "B", "B", "B", "B", "B", "As", "As", "As", "As", "As", "As", "Ti", "Ti", "Ti", "Ti", "Ti", "Ti", "Ti", "Ti", "Si", "Si", "Si", "Si", "Si", "Si", "Si", "Si", "Ti", "Ti", "Ti", "Ti", "Ti", "Ti", "Ti", "Ti", "Si", "Si", "Si", "Si", "Si", "Si", "Si", "Si", "Ti", "Ti", "Ti", "Ti", "Ti", "Ti", "Ti", "Ti"], "cartesian_positions_angstrom": [[1.692, 3.907, -12.925], [5.076, 3.907, -12.925], [5.076, 9.056, -12.7], [1.692, 9.056, -12.7], [3.384, 7.516, -12.292], [6.769, 7.516, -12.292], [6.768, 2.438, -12.241], [3.384, 2.438, -12.241], [3.384, 5.119, -11.608], [6.769, 5.119, -11.608], [6.768, 10.187, -11.139], [3.384, 10.187, -11.139], [5.076, 7.356, -10.407], [1.692, 7.356, -10.407], [5.076, 2.832, -10.363], [1.692, 2.832, -10.363], [6.768, 5.065, -9.123], [3.384, 5.065, -9.123], [6.769, 1.479, -8.958], [3.384, 1.479, -8.958], [-0.0, 8.678, -8.974], [3.384, 8.678, -8.974], [1.692, 5.068, -7.851], [5.076, 5.068, -7.851], [5.076, 8.461, -7.767], [1.692, 8.461, -7.767], [5.076, 1.696, -7.757], [1.692, 1.696, -7.757], [1.692, 6.753, -6.605], [5.077, 6.753, -6.605], [1.692, 3.397, -6.593], [5.076, 3.397, -6.593], [5.076, -0.001, -6.555], [1.692, -0.001, -6.555], [3.384, -0.001, -5.371], [3.384, 3.391, -5.39], [3.384, 6.76, -5.397], [-0.0, -0.001, -5.371], [-0.0, 3.391, -5.39], [-0.0, 6.76, -5.397], [3.384, 1.699, -4.188], [3.384, 5.077, -4.19], [3.384, 8.452, -4.19], [-0.0, 1.699, -4.188], [-0.0, 5.077, -4.19], [-0.0, 8.452, -4.19], [5.077, 8.461, -2.992], [5.077, 1.692, -2.992], [5.077, 5.077, -2.992], [1.692, 8.461, -2.992], [1.692, 1.692, -2.992], [1.692, 5.077, -2.992], [5.077, 0.0, -1.795], [5.077, 3.384, -1.795], [5.077, 6.769, -1.795], [1.692, 0.0, -1.795], [1.692, 3.384, -1.795], [1.692, 6.769, -1.795], [0.0, 6.769, -0.598], [0.0, 0.0, -0.598], [0.0, 3.384, -0.598], [3.384, 6.769, -0.598], [3.384, 0.0, -0.598], [3.384, 3.384, -0.598], [0.0, 8.461, 0.598], [0.0, 1.692, 0.598], [0.0, 5.077, 0.598], [3.384, 8.461, 0.598], [3.384, 1.692, 0.598], [3.384, 5.077, 0.598], [1.692, 5.077, 1.795], [1.692, 8.461, 1.795], [1.692, 1.692, 1.795], [5.077, 5.077, 1.795], [5.077, 8.461, 1.795], [5.077, 1.692, 1.795], [1.692, 6.769, 2.992], [1.692, 0.0, 2.992], [1.692, 3.384, 2.992], [5.077, 6.769, 2.992], [5.077, 0.0, 2.992], [5.077, 3.384, 2.992], [3.385, 3.394, 4.189], [3.385, 6.776, 4.183], [3.385, 0.009, 4.188], [0.0, 3.394, 4.189], [0.0, 6.776, 4.183], [0.0, 0.009, 4.188], [3.385, 5.094, 5.383], [3.385, 8.467, 5.378], [3.385, 1.706, 5.386], [0.0, 5.094, 5.383], [0.0, 8.467, 5.378], [0.0, 1.706, 5.386], [5.077, 1.715, 6.581], [1.692, 1.715, 6.581], [1.693, 8.473, 6.571], [5.077, 8.472, 6.571], [1.692, 5.102, 6.58], [5.077, 5.102, 6.58], [1.692, 0.008, 7.758], [5.077, 10.162, 7.758], [5.077, 3.42, 7.778], [1.692, 3.42, 7.778], [1.693, 6.794, 7.788], [5.077, 6.794, 7.788], [3.385, 0.019, 8.936], [6.769, 0.019, 8.936], [3.385, 3.431, 8.98], [6.769, 3.431, 8.98], [6.77, 6.801, 9.016], [3.385, 6.801, 9.016], [6.77, 1.674, 10.151], [3.385, 1.674, 10.151], [3.385, 8.545, 10.223], [6.769, 8.545, 10.223], [6.77, 5.093, 10.272], [3.385, 5.093, 10.272], [1.693, 6.898, 11.381], [5.077, 6.898, 11.381], [5.077, 2.634, 11.807], [1.693, 2.634, 11.807], [6.769, 0.056, 12.522], [3.385, 0.056, 12.522], [6.77, 5.009, 12.819], [3.385, 5.009, 12.819], [6.77, 7.679, 13.337], [3.385, 7.679, 13.337], [6.77, 2.628, 13.591], [3.385, 2.628, 13.591], [5.077, 1.115, 14.039], [1.693, 1.115, 14.039], [1.693, 6.245, 14.133], [5.077, 6.245, 14.133], [1.693, 3.822, 14.999], [1.693, 8.893, 14.886], [5.078, 3.822, 14.999], [5.077, 8.893, 14.886], [3.385, 6.358, 15.974], [3.385, 1.23, 15.951], [6.77, 6.358, 15.974], [6.77, 1.23, 15.951], [3.385, 3.676, 16.85], [3.385, 8.747, 16.812], [6.77, 3.676, 16.85], [6.77, 8.747, 16.812], [1.693, 5.185, 17.446], [1.693, 0.074, 17.452], [5.077, 5.185, 17.446], [5.077, 0.074, 17.452], [1.693, 2.483, 18.288], [1.693, 7.604, 18.372], [5.077, 2.483, 18.288], [5.078, 7.604, 18.372], [3.385, 5.045, 19.294], [3.385, -0.048, 19.341], [6.77, 5.045, 19.294], [6.77, -0.048, 19.341]]}}, {"contact_face": "(010)", "contact_strains_percent": [4.0, 1.7], "area_angstrom2": 68.7, "formula": "As54B48Si32Ti35", "electron_barrier_eV": 0.87, "hole_barrier_eV": 0.89, "interface_energy_J_per_m2": 1.49, "k_mesh": [4, 4, 1], "largest_force_eV_per_angstrom": 0.094, "relaxation_settled": true, "thickest_mixed_layer_angstrom": 0.0, "contact_atoms": 67, "contact_atoms_over_3.6_angstrom_from_the_semiconductors": 48, "structure_from_the_learned_potential": {"lattice_angstrom": [[6.769, 0.0, 0.0], [0.0, 10.154, 0.0], [0.754, -4.909, 36.134]], "species": ["Si", "Si", "Ti", "Ti", "Si", "Ti", "Si", "Ti", "Ti", "Ti", "Ti", "Ti", "Si", "Si", "Si", "Si", "Ti", "Ti", "As", "As", "As", "As", "As", "As", "B", "B", "B", "B", "B", "B", "As", "As", "As", "As", "As", "As", "B", "B", "B", "B", "B", "B", "As", "As", "As", "As", "As", "As", "B", "B", "B", "B", "B", "B", "As", "As", "As", "As", "As", "As", "B", "B", "B", "B", "B", "B", "As", "As", "As", "As", "As", "As", "B", "B", "B", "B", "B", "B", "As", "As", "As", "As", "As", "As", "B", "B", "B", "B", "B", "B", "As", "As", "As", "As", "As", "As", "B", "B", "B", "B", "B", "B", "As", "As", "As", "As", "As", "As", "B", "B", "B", "B", "B", "B", "As", "As", "As", "As", "As", "As", "Ti", "Si", "Ti", "Si", "Ti", "Ti", "Ti", "Si", "Si", "Ti", "Ti", "Si", "Si", "Si", "Si", "Ti", "Ti", "Ti", "Ti", "Ti", "Ti", "Si", "Si", "Si", "Si", "Ti", "Ti", "Si", "Si", "Ti", "Ti", "Si", "Si", "Ti", "Ti", "Ti", "Ti", "Si", "Si", "Si", "Si", "Ti", "Ti", "Si", "Si", "Ti", "Ti", "Si", "Si"], "cartesian_positions_angstrom": [[2.217, 2.236, -13.151], [5.601, 1.16, -13.147], [1.36, 4.863, -13.105], [4.747, 8.683, -13.101], [2.215, 7.289, -13.06], [4.672, 3.604, -13.077], [5.597, 6.258, -13.062], [1.287, 9.941, -13.073], [0.324, 2.288, -11.462], [3.706, 1.107, -11.462], [3.744, 6.147, -11.316], [0.358, 7.395, -11.32], [6.306, 4.802, -11.315], [2.921, 8.747, -11.312], [2.714, 3.618, -11.258], [6.102, 9.93, -11.253], [1.567, 10.091, -9.704], [4.948, 3.458, -9.712], [0.013, 5.389, -8.999], [3.396, 8.147, -9.004], [3.301, 5.173, -8.977], [6.686, 8.364, -8.981], [0.043, 1.779, -8.959], [3.432, 1.613, -8.958], [5.072, 5.131, -7.811], [1.686, 8.406, -7.814], [5.047, 8.462, -7.782], [1.664, 5.077, -7.779], [5.112, 1.675, -7.761], [1.728, 1.712, -7.765], [1.715, 10.136, -6.581], [5.1, 3.404, -6.578], [1.703, 3.399, -6.583], [5.089, 10.14, -6.585], [5.047, 6.783, -6.552], [1.663, 6.757, -6.552], [3.406, 0.002, -5.386], [3.391, 3.404, -5.391], [3.366, 6.775, -5.368], [0.007, -0.018, -5.391], [0.021, 3.385, -5.385], [-0.019, 6.766, -5.368], [3.388, 1.7, -4.196], [3.382, 5.083, -4.183], [3.385, 8.467, -4.183], [0.003, 1.686, -4.196], [0.0, 5.074, -4.183], [-0.002, 8.457, -4.183], [5.077, 8.461, -2.992], [5.077, 1.692, -2.992], [5.077, 5.077, -2.992], [1.692, 8.461, -2.992], [1.692, 1.692, -2.992], [1.692, 5.077, -2.992], [5.077, 0.0, -1.795], [5.077, 3.384, -1.795], [5.077, 6.769, -1.795], [1.692, 0.0, -1.795], [1.692, 3.384, -1.795], [1.692, 6.769, -1.795], [0.0, 6.769, -0.598], [0.0, 0.0, -0.598], [0.0, 3.384, -0.598], [3.384, 6.769, -0.598], [3.384, 0.0, -0.598], [3.384, 3.384, -0.598], [0.0, 8.461, 0.598], [0.0, 1.692, 0.598], [0.0, 5.077, 0.598], [3.384, 8.461, 0.598], [3.384, 1.692, 0.598], [3.384, 5.077, 0.598], [1.692, 5.077, 1.795], [1.692, 8.461, 1.795], [1.692, 1.692, 1.795], [5.077, 5.077, 1.795], [5.077, 8.461, 1.795], [5.077, 1.692, 1.795], [1.692, 6.769, 2.992], [1.692, 0.0, 2.992], [1.692, 3.384, 2.992], [5.077, 6.769, 2.992], [5.077, 0.0, 2.992], [5.077, 3.384, 2.992], [3.387, 3.393, 4.191], [3.393, 6.765, 4.18], [3.388, -0.011, 4.192], [-0.003, 3.393, 4.189], [-0.012, 6.766, 4.181], [-0.003, -0.008, 4.188], [3.391, 5.097, 5.396], [3.392, 8.433, 5.388], [3.393, 1.694, 5.366], [-0.012, 5.096, 5.394], [-0.006, 8.441, 5.387], [-0.006, 1.692, 5.361], [1.69, 1.685, 6.528], [1.688, 5.116, 6.568], [1.694, 8.412, 6.564], [5.082, 1.7, 6.565], [5.075, 8.465, 6.611], [5.072, 5.074, 6.628], [1.673, 3.411, 7.672], [1.678, 10.11, 7.677], [5.07, 0.025, 7.774], [5.067, 3.36, 7.806], [5.101, 6.779, 7.844], [1.699, 6.764, 7.867], [0.019, 10.112, 8.894], [3.34, 0.025, 8.893], [3.31, 3.363, 8.902], [0.039, 3.404, 8.923], [3.372, 6.776, 9.077], [0.063, 6.772, 9.176], [0.318, 1.66, 9.977], [2.854, 1.681, 10.024], [3.36, 4.826, 10.297], [0.144, 8.596, 10.308], [0.192, 4.95, 10.343], [3.43, 8.724, 10.35], [4.941, 6.68, 10.66], [6.368, 1.338, 12.255], [1.979, 9.913, 12.311], [3.046, 2.44, 12.314], [5.361, 3.991, 12.334], [5.405, 8.857, 12.398], [2.01, 4.995, 12.403], [2.927, 7.407, 12.453], [6.465, 6.491, 12.546], [1.113, 2.476, 14.081], [4.485, 1.246, 14.089], [0.192, 10.013, 14.114], [3.554, 8.961, 14.141], [3.576, 3.897, 14.152], [0.162, 4.885, 14.186], [4.476, 6.312, 14.2], [1.1, 7.591, 14.26], [5.441, 3.767, 15.945], [5.46, 8.866, 15.934], [2.076, 5.031, 15.948], [2.064, 10.106, 15.919], [2.987, 7.475, 15.962], [2.967, 2.38, 15.9], [6.345, 6.407, 15.962], [6.357, 1.348, 15.893], [4.467, 6.305, 17.721], [4.479, 1.244, 17.694], [3.569, 3.863, 17.704], [3.579, 8.971, 17.71], [1.084, 7.577, 17.714], [1.091, 2.487, 17.699], [0.193, 4.919, 17.718], [0.192, 10.023, 17.697], [5.451, 3.771, 19.485], [5.469, 8.854, 19.475], [2.085, 5.03, 19.482], [2.067, 10.112, 19.482], [2.967, 7.475, 19.473], [2.968, 2.391, 19.486], [6.353, 6.414, 19.476], [6.353, 1.339, 19.483], [4.468, 6.305, 21.234], [4.476, 1.248, 21.264], [3.571, 3.871, 21.28], [3.592, 8.965, 21.235], [1.084, 7.578, 21.234], [1.091, 2.481, 21.267], [0.207, 4.921, 21.239], [0.186, 10.013, 21.277]]}, "structure_relaxed_in_r2scan": {"lattice_angstrom": [[6.769, 0.0, 0.0], [0.0, 10.154, 0.0], [0.79, -4.897, 36.29]], "species": ["Si", "Si", "Ti", "Ti", "Si", "Ti", "Si", "Ti", "Ti", "Ti", "Ti", "Ti", "Si", "Si", "Si", "Si", "Ti", "Ti", "As", "As", "As", "As", "As", "As", "B", "B", "B", "B", "B", "B", "As", "As", "As", "As", "As", "As", "B", "B", "B", "B", "B", "B", "As", "As", "As", "As", "As", "As", "B", "B", "B", "B", "B", "B", "As", "As", "As", "As", "As", "As", "B", "B", "B", "B", "B", "B", "As", "As", "As", "As", "As", "As", "B", "B", "B", "B", "B", "B", "As", "As", "As", "As", "As", "As", "B", "B", "B", "B", "B", "B", "As", "As", "As", "As", "As", "As", "B", "B", "B", "B", "B", "B", "As", "As", "As", "As", "As", "As", "B", "B", "B", "B", "B", "B", "As", "As", "As", "As", "As", "As", "Ti", "Si", "Ti", "Si", "Ti", "Ti", "Ti", "Si", "Si", "Ti", "Ti", "Si", "Si", "Si", "Si", "Ti", "Ti", "Ti", "Ti", "Ti", "Ti", "Si", "Si", "Si", "Si", "Ti", "Ti", "Si", "Si", "Ti", "Ti", "Si", "Si", "Ti", "Ti", "Ti", "Ti", "Si", "Si", "Si", "Si", "Ti", "Ti", "Si", "Si", "Ti", "Ti", "Si", "Si"], "cartesian_positions_angstrom": [[2.164, 2.242, -13.241], [5.548, 1.152, -13.239], [1.296, 4.858, -13.201], [4.68, 8.687, -13.199], [2.165, 7.277, -13.17], [4.628, 3.613, -13.174], [5.55, 6.268, -13.171], [1.242, 9.934, -13.172], [0.248, 2.317, -11.537], [3.629, 1.076, -11.536], [3.701, 6.106, -11.422], [0.316, 7.44, -11.425], [6.214, 4.862, -11.399], [2.831, 8.685, -11.399], [2.667, 3.616, -11.385], [6.05, 9.93, -11.382], [1.485, 10.04, -9.825], [4.87, 3.5, -9.825], [0.018, 5.343, -9.014], [3.403, 8.197, -9.016], [3.316, 5.259, -8.972], [6.701, 8.279, -8.973], [0.03, 1.798, -9.006], [3.413, 1.592, -9.006], [5.089, 5.138, -7.808], [1.704, 8.401, -7.809], [5.062, 8.444, -7.764], [1.677, 5.095, -7.763], [5.098, 1.645, -7.792], [1.714, 1.742, -7.791], [1.71, 10.147, -6.61], [5.094, 3.392, -6.609], [1.711, 3.404, -6.585], [5.095, 10.136, -6.587], [5.054, 6.779, -6.547], [1.67, 6.76, -6.547], [3.398, 0.001, -5.398], [3.399, 3.404, -5.395], [3.37, 6.773, -5.361], [0.015, -0.019, -5.396], [0.014, 3.384, -5.397], [-0.014, 6.766, -5.362], [3.389, 1.698, -4.201], [3.386, 5.079, -4.182], [3.383, 8.471, -4.185], [0.005, 1.687, -4.201], [-0.002, 5.068, -4.185], [0.002, 8.46, -4.182], [5.077, 8.461, -2.992], [5.077, 1.692, -2.992], [5.077, 5.077, -2.992], [1.692, 8.461, -2.992], [1.692, 1.692, -2.992], [1.692, 5.077, -2.992], [5.077, 0.0, -1.795], [5.077, 3.384, -1.795], [5.077, 6.769, -1.795], [1.692, 0.0, -1.795], [1.692, 3.384, -1.795], [1.692, 6.769, -1.795], [0.0, 6.769, -0.598], [0.0, 0.0, -0.598], [0.0, 3.384, -0.598], [3.384, 6.769, -0.598], [3.384, 0.0, -0.598], [3.384, 3.384, -0.598], [0.0, 8.461, 0.598], [0.0, 1.692, 0.598], [0.0, 5.077, 0.598], [3.384, 8.461, 0.598], [3.384, 1.692, 0.598], [3.384, 5.077, 0.598], [1.692, 5.077, 1.795], [1.692, 8.461, 1.795], [1.692, 1.692, 1.795], [5.077, 5.077, 1.795], [5.077, 8.461, 1.795], [5.077, 1.692, 1.795], [1.692, 6.769, 2.992], [1.692, 0.0, 2.992], [1.692, 3.384, 2.992], [5.077, 6.769, 2.992], [5.077, 0.0, 2.992], [5.077, 3.384, 2.992], [3.388, 3.389, 4.189], [3.395, 6.764, 4.182], [3.39, -0.011, 4.19], [-0.001, 3.391, 4.19], [-0.011, 6.766, 4.185], [-0.001, -0.009, 4.187], [3.397, 5.091, 5.395], [3.397, 8.433, 5.39], [3.393, 1.69, 5.365], [-0.007, 5.092, 5.398], [-0.004, 8.441, 5.389], [-0.003, 1.69, 5.364], [1.695, 1.682, 6.527], [1.699, 5.111, 6.572], [1.699, 8.412, 6.565], [5.081, 1.694, 6.564], [5.082, 8.459, 6.611], [5.077, 5.069, 6.63], [1.68, 3.404, 7.682], [1.678, 10.109, 7.682], [5.069, 0.018, 7.768], [5.07, 3.353, 7.804], [5.111, 6.773, 7.851], [1.713, 6.763, 7.867], [0.013, 10.106, 8.898], [3.338, 0.002, 8.893], [3.314, 3.363, 8.919], [0.046, 3.396, 8.921], [3.386, 6.783, 9.079], [0.087, 6.765, 9.152], [0.329, 1.65, 9.987], [2.891, 1.676, 10.031], [3.374, 4.828, 10.336], [0.165, 8.6, 10.31], [0.187, 4.925, 10.346], [3.452, 8.759, 10.41], [4.96, 6.701, 10.642], [6.369, 1.342, 12.268], [1.951, 9.921, 12.317], [3.035, 2.446, 12.345], [5.3, 4.063, 12.325], [5.389, 8.885, 12.381], [1.95, 4.992, 12.413], [2.895, 7.401, 12.465], [6.426, 6.515, 12.579], [1.11, 2.489, 14.1], [4.484, 1.294, 14.11], [0.173, 10.024, 14.14], [3.538, 8.979, 14.16], [3.537, 3.927, 14.182], [0.124, 4.902, 14.21], [4.457, 6.345, 14.229], [1.086, 7.599, 14.28], [5.419, 3.783, 15.972], [5.457, 8.874, 15.95], [2.045, 5.045, 15.968], [2.049, 10.123, 15.94], [2.972, 7.487, 15.99], [2.962, 2.403, 15.935], [6.328, 6.427, 15.997], [6.355, 1.356, 15.919], [4.446, 6.312, 17.757], [4.467, 1.258, 17.725], [3.545, 3.878, 17.745], [3.567, 8.98, 17.743], [1.07, 7.591, 17.748], [1.073, 2.505, 17.727], [0.167, 4.932, 17.754], [0.176, 10.032, 17.731], [5.428, 3.786, 19.535], [5.455, 8.869, 19.519], [2.066, 5.042, 19.527], [2.05, 10.119, 19.526], [2.954, 7.487, 19.515], [2.952, 2.4, 19.529], [6.34, 6.427, 19.52], [6.339, 1.35, 19.524], [4.454, 6.32, 21.292], [4.459, 1.26, 21.319], [3.542, 3.882, 21.327], [3.575, 8.967, 21.284], [1.073, 7.586, 21.292], [1.072, 2.494, 21.319], [0.187, 4.94, 21.288], [0.16, 10.025, 21.323]]}}, {"contact_face": "(001)", "contact_strains_percent": [4.0, -6.8], "area_angstrom2": 45.8, "formula": "As40B36Si20Ti23", "electron_barrier_eV": 1.01, "hole_barrier_eV": 0.75, "interface_energy_J_per_m2": 1.36, "rough_electron_barriers_at_the_semiconductors_upper_and_lower_faces_from_the_field_in_its_middle_eV": [0.78, 1.25], "k_mesh": [4, 4, 1], "largest_force_eV_per_angstrom": 0.109, "relaxation_settled": true, "thickest_mixed_layer_angstrom": 0.0, "contact_atoms": 43, "contact_atoms_over_3.6_angstrom_from_the_semiconductors": 30, "structure_from_the_learned_potential": {"lattice_angstrom": [[6.769, 0.0, 0.0], [0.0, 6.769, 0.0], [1.628, -0.014, 37.626]], "species": ["Si", "Si", "Ti", "Ti", "Ti", "Ti", "Si", "Si", "Ti", "Ti", "Si", "Si", "As", "As", "As", "As", "B", "B", "B", "B", "As", "As", "As", "As", "B", "B", "B", "B", "As", "As", "As", "As", "B", "B", "B", "B", "As", "As", "As", "As", "B", "B", "B", "B", "As", "As", "As", "As", "B", "B", "B", "B", "As", "As", "As", "As", "B", "B", "B", "B", "As", "As", "As", "As", "B", "B", "B", "B", "As", "As", "As", "As", "B", "B", "B", "B", "As", "As", "As", "As", "B", "B", "B", "B", "As", "As", "As", "As", "Ti", "Ti", "Ti", "Si", "Si", "Ti", "Ti", "Si", "Si", "Ti", "Ti", "Ti", "Ti", "Si", "Si", "Si", "Si", "Ti", "Ti", "Ti", "Ti", "Si", "Si", "Si", "Si", "Ti", "Ti", "Ti", "Ti", "Si", "Si"], "cartesian_positions_angstrom": [[5.491, 1.699, -16.092], [5.489, 5.084, -16.09], [3.581, 3.39, -15.958], [3.58, 6.775, -15.956], [1.243, 1.699, -14.88], [1.245, 5.083, -14.874], [6.14, 3.393, -14.543], [6.14, 6.771, -14.542], [4.502, 1.697, -13.519], [4.501, 5.081, -13.474], [2.523, 6.755, -13.475], [2.522, 3.409, -13.474], [5.009, 3.361, -11.461], [5.01, 0.032, -11.461], [1.727, 2.947, -11.254], [1.727, 0.442, -11.251], [6.72, 3.349, -10.235], [6.72, 0.038, -10.235], [3.416, 3.335, -10.121], [3.417, 0.056, -10.12], [0.009, 5.079, -9.067], [3.361, 5.08, -9.001], [6.731, 1.695, -8.96], [3.436, 1.696, -8.877], [5.081, 5.08, -7.822], [1.676, 5.08, -7.807], [1.684, 1.694, -7.766], [5.096, 1.694, -7.704], [1.681, 3.398, -6.588], [1.681, 6.761, -6.587], [5.089, 3.408, -6.573], [5.089, 6.751, -6.572], [3.382, 3.396, -5.392], [3.382, 6.761, -5.391], [0.003, 3.396, -5.375], [0.003, 6.759, -5.374], [3.383, 5.078, -4.187], [3.385, 1.694, -4.199], [0.004, 5.078, -4.177], [0.001, 1.694, -4.189], [5.077, 1.692, -2.992], [5.077, 5.077, -2.992], [1.692, 1.692, -2.992], [1.692, 5.077, -2.992], [5.077, 3.384, -1.795], [5.077, 6.769, -1.795], [1.692, 3.384, -1.795], [1.692, 6.769, -1.795], [0.0, 6.769, -0.598], [0.0, 3.384, -0.598], [3.384, 6.769, -0.598], [3.384, 3.384, -0.598], [0.0, 1.692, 0.598], [0.0, 5.077, 0.598], [3.384, 1.692, 0.598], [3.384, 5.077, 0.598], [1.692, 5.077, 1.795], [1.692, 1.692, 1.795], [5.077, 5.077, 1.795], [5.077, 1.692, 1.795], [1.692, 6.769, 2.992], [1.692, 3.384, 2.992], [5.077, 6.769, 2.992], [5.077, 3.384, 2.992], [3.378, 3.383, 4.181], [3.378, 6.768, 4.179], [0.004, 3.383, 4.192], [0.008, 6.767, 4.192], [3.376, 5.078, 5.369], [3.376, 1.688, 5.369], [0.008, 5.077, 5.392], [0.008, 1.689, 5.392], [5.059, 5.071, 6.55], [5.059, 1.695, 6.549], [1.709, 5.057, 6.608], [1.709, 1.706, 6.609], [5.071, 3.383, 7.724], [5.044, 6.768, 7.728], [1.695, 6.766, 7.784], [1.729, 3.382, 7.823], [6.732, 3.38, 8.893], [6.654, 6.764, 8.942], [3.467, 3.38, 9.002], [3.509, 6.765, 9.096], [0.032, 1.734, 10.156], [0.03, 5.023, 10.159], [3.52, 1.77, 10.344], [3.522, 4.992, 10.344], [1.735, 6.763, 10.506], [5.292, 6.763, 11.434], [5.301, 3.378, 11.577], [0.889, 3.377, 12.795], [0.872, 6.761, 12.838], [2.817, 5.073, 12.841], [2.816, 1.682, 12.842], [4.384, 6.763, 13.868], [4.348, 3.379, 13.92], [6.248, 1.705, 14.095], [6.248, 5.048, 14.096], [1.85, 3.376, 15.296], [1.845, 6.761, 15.286], [3.743, 5.084, 15.412], [3.743, 1.671, 15.412], [0.362, 5.067, 16.474], [0.362, 1.687, 16.474], [5.248, 3.376, 16.562], [5.26, 6.76, 16.562], [2.861, 5.068, 17.815], [2.861, 1.685, 17.816], [0.988, 3.377, 17.963], [0.988, 6.761, 17.959], [4.376, 3.378, 18.954], [4.376, 6.762, 18.952], [6.249, 5.069, 19.108], [6.249, 1.684, 19.108], [1.862, 3.376, 20.373], [1.862, 6.759, 20.372], [3.754, 5.07, 20.419], [3.753, 1.684, 20.418]]}, "structure_relaxed_in_r2scan": {"lattice_angstrom": [[6.769, 0.0, 0.0], [0.0, 6.769, 0.0], [1.632, -0.01, 37.639]], "species": ["Si", "Si", "Ti", "Ti", "Ti", "Ti", "Si", "Si", "Ti", "Ti", "Si", "Si", "As", "As", "As", "As", "B", "B", "B", "B", "As", "As", "As", "As", "B", "B", "B", "B", "As", "As", "As", "As", "B", "B", "B", "B", "As", "As", "As", "As", "B", "B", "B", "B", "As", "As", "As", "As", "B", "B", "B", "B", "As", "As", "As", "As", "B", "B", "B", "B", "As", "As", "As", "As", "B", "B", "B", "B", "As", "As", "As", "As", "B", "B", "B", "B", "As", "As", "As", "As", "B", "B", "B", "B", "As", "As", "As", "As", "Ti", "Ti", "Ti", "Si", "Si", "Ti", "Ti", "Si", "Si", "Ti", "Ti", "Ti", "Ti", "Si", "Si", "Si", "Si", "Ti", "Ti", "Ti", "Ti", "Si", "Si", "Si", "Si", "Ti", "Ti", "Ti", "Ti", "Si", "Si"], "cartesian_positions_angstrom": [[5.487, 1.694, -16.083], [5.496, 5.08, -16.098], [3.604, 3.397, -15.936], [3.604, 6.761, -15.932], [1.242, 1.698, -14.86], [1.255, 5.078, -14.898], [6.12, 3.399, -14.532], [6.124, 6.761, -14.525], [4.504, 1.694, -13.437], [4.5, 5.08, -13.427], [2.53, 6.736, -13.493], [2.535, 3.423, -13.493], [5.016, 3.382, -11.473], [5.013, 0.007, -11.472], [1.732, 2.968, -11.271], [1.73, 0.42, -11.271], [6.71, 3.355, -10.254], [6.708, 0.034, -10.254], [3.423, 3.342, -10.138], [3.421, 0.046, -10.137], [0.008, 5.079, -9.068], [3.363, 5.078, -9.005], [6.725, 1.694, -8.983], [3.433, 1.694, -8.903], [5.082, 5.078, -7.828], [1.675, 5.078, -7.812], [1.682, 1.694, -7.786], [5.093, 1.694, -7.72], [1.679, 3.392, -6.598], [1.68, 6.764, -6.598], [5.087, 3.405, -6.582], [5.087, 6.75, -6.582], [3.38, 3.394, -5.397], [3.38, 6.761, -5.398], [0.002, 3.395, -5.381], [0.002, 6.76, -5.382], [3.381, 5.077, -4.191], [3.384, 1.693, -4.201], [0.004, 5.077, -4.182], [-0.001, 1.693, -4.193], [5.077, 1.692, -2.992], [5.077, 5.077, -2.992], [1.692, 1.692, -2.992], [1.692, 5.077, -2.992], [5.077, 3.384, -1.795], [5.077, 6.769, -1.795], [1.692, 3.384, -1.795], [1.692, 6.769, -1.795], [0.0, 6.769, -0.598], [0.0, 3.384, -0.598], [3.384, 6.769, -0.598], [3.384, 3.384, -0.598], [0.0, 1.692, 0.598], [0.0, 5.077, 0.598], [3.384, 1.692, 0.598], [3.384, 5.077, 0.598], [1.692, 5.077, 1.795], [1.692, 1.692, 1.795], [5.077, 5.077, 1.795], [5.077, 1.692, 1.795], [1.692, 6.769, 2.992], [1.692, 3.384, 2.992], [5.077, 6.769, 2.992], [5.077, 3.384, 2.992], [3.376, 3.384, 4.18], [3.378, 6.768, 4.18], [0.002, 3.384, 4.195], [0.006, 6.768, 4.194], [3.374, 5.077, 5.37], [3.373, 1.69, 5.369], [-0.0, 5.077, 5.396], [-0.001, 1.69, 5.396], [5.051, 5.072, 6.556], [5.05, 1.694, 6.556], [1.705, 5.062, 6.602], [1.705, 1.704, 6.602], [5.066, 3.382, 7.741], [5.036, 6.768, 7.745], [1.678, 6.767, 7.789], [1.729, 3.382, 7.812], [6.749, 3.381, 8.896], [6.659, 6.766, 8.933], [3.449, 3.382, 9.022], [3.465, 6.766, 9.066], [0.049, 1.757, 10.178], [0.046, 5.008, 10.174], [3.5, 1.788, 10.375], [3.501, 4.974, 10.374], [1.748, 6.765, 10.554], [5.337, 6.764, 11.43], [5.309, 3.381, 11.596], [0.86, 3.377, 12.789], [0.876, 6.765, 12.858], [2.817, 5.065, 12.872], [2.82, 1.692, 12.875], [4.401, 6.762, 13.877], [4.364, 3.378, 13.932], [6.267, 1.701, 14.139], [6.267, 5.055, 14.134], [1.844, 3.375, 15.287], [1.855, 6.763, 15.284], [3.756, 5.081, 15.431], [3.757, 1.673, 15.429], [0.387, 5.068, 16.498], [0.386, 1.686, 16.504], [5.25, 3.377, 16.585], [5.259, 6.761, 16.599], [2.91, 5.067, 17.84], [2.902, 1.687, 17.833], [1.017, 3.379, 18.0], [1.02, 6.76, 17.997], [4.4, 3.37, 18.972], [4.396, 6.768, 18.972], [6.269, 5.072, 19.134], [6.275, 1.682, 19.138], [1.869, 3.374, 20.415], [1.863, 6.764, 20.418], [3.779, 5.069, 20.437], [3.779, 1.684, 20.465]]}}], "notes_on_the_results": {"notes": ["in cells 1, 2 and 3 the two interfaces together are rich in the semiconductor's anions, as the search could choose among a face's endings and add atoms; a real contact with fewer to draw on could have another barrier", "the search could add or remove atoms at the chemical potentials given, as if from a reservoir, and the interface energy includes what that gained; had the two crystals been their only source, with pure elements left over, the same cells would give 1.87 J/m², or less if those elements reacted in turn"]}, "run_times": ["structure search with the learned potential PET-MAD, 3 runs (119 to 169 atoms): 510 to 1,223 s each on 16 vCPUs (AMD EPYC).", "r²SCAN relaxation in our DFT code, 3 runs (119 to 169 atoms): 72 to 754 s each on 16 vCPUs (AMD EPYC, Intel Xeon).", "r²SCAN single point in our DFT code (158 atoms): 1,100 s on 16 vCPUs (Intel Xeon).", "r²SCAN single point in our DFT code, 2 runs (119 to 169 atoms): 137 to 271 s each on 16 vCPUs (AMD EPYC, Intel Xeon)."]}